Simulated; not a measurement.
{"formula": "InTcI6", "space_group": "C2/m", "property": "effective masses", "method": {"name": "r²SCAN+rVV10 without spin–orbit coupling or phonons, as the bare bands' conductivity masses, averaged over each edge's carriers at 300 K", "program": "The DFT code and BoltzTraP2 26.3.1", "known_error": "We have no test on magnets, whose masses depend strongly on the functional."}, "notes": ["A carrier's mass is the harmonic mean over directions.", "The distance to the next band is the least at one k-point, among the states within 0.1 eV of the edge.", "Spin–orbit coupling on its heavy atoms can change the masses markedly.", "The moments are held in their order, which a real crystal may have lost at 300 K. Another order, even of nearly the same energy, can halve or double a heavy mass.", "The remaining notes are on the crystal's structure and ground state.", "Without a U, the gap in r²SCAN+rVV10 of a compound with moments on an open d shell can be several times too narrow.", "r²SCAN+rVV10 can choose the wrong magnetic order, or give one to a crystal that really has none."], "caution": "Some of these results are doubtful; see the notes after them.", "values": {"electron_mass_mₑ": 2.5, "electron_masses_by_direction_mₑ": {"normal to the bc plane": 2.2, "along b": 2.4, "along c": 3.1}, "electron_density_of_states_mass_mₑ": 2.3, "effective_density_of_conduction_states_at_300_K_per_cm3": 8.9e+19, "distance_to_the_next_conduction_band_of_its_spin_eV": 0.0, "hole_mass_mₑ": 2.8, "hole_masses_by_direction_mₑ": {"at 4° from the normal to the ab plane": 1.1, "along b": 8.4, "at 4° from a": 17}, "hole_density_of_states_mass_mₑ": 4.9, "effective_density_of_valence_states_at_300_K_per_cm3": 2.7e+20, "distance_to_the_next_valence_band_of_its_spin_eV": 0.69}, "structure": {"cell": {"a": 7.03, "b": 12.261, "c": 7.182, "beta": 95.36}, "sites": [["In", "2a", 0, 0, 0], ["Tc", "2c", 0, 0, 0.5], ["I", "4i", 0.3149, 0, 0.7582], ["I", "8j", 0.1567, 0.1554, 0.2839]], "relaxed_in": "r²SCAN+rVV10", "starting_structure": "a calculated one from the Alexandria database"}, "ground_state": {"method": "r²SCAN+rVV10", "program": "dft", "energy_above_hull_meV_per_atom": 49, "magnetic_order": "antiferromagnetic"}, "notes_on_the_results": {"notes": ["The gap of these bands, 0.78 eV, is well under HSE06's, 1.52, so their edges may be other states than the real ones, or have other shapes.", "The magnetic cell is twice as large as the crystal's primitive cell. That folds the bands, so the next band can be the same one, brought from another wavevector."]}, "run_times": {"this_property": ["r²SCAN+rVV10 single point with band energies, 5 runs (16 atoms, 80 k-points, spin-polarised): from 74 s (bands at 33 k-points) to 6.5 min (bands at 320 k-points) on 16 vCPUs (Intel Xeon), summing to 18 min.", "BoltzTraP2, band interpolation and Boltzmann transport (16 atoms, 10 bands, 487 irreducible k-points): 5 s on 4 vCPUs (AMD EPYC).", "Together these used 4.8 vCPU-hours."]}}